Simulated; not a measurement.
{"formula": "MnIn(BF4)F2", "space_group": "C2", "property": "relaxed structure and formation energy", "method": {"name": "r²SCAN+U (U = 1.7 eV on Mn)", "program": "dft", "known_error": "On oxides and halides with a U in our tests, it missed measured formation enthalpies by 0.03 eV per atom and volumes by 1% on average. Its competing phases and elements may have used one too. Put on one zero, their energies agreed within 0.13 meV per atom in nine of ten, but about one magnetic run in fifty ended in another state."}, "notes": ["A learned potential took the relaxation's first steps, and DFT finished it. No distortion of lower symmetry was looked for, except any that an order of spins or orbitals brings, so the crystal may be unstable against one.", "The hull is built from a list of measured and predicted phases of these elements, in the same method. Most of those were relaxed by a learned potential and then loosely by DFT, which in a few left the potential's cell as it was.", "The energies of the metals with a U, and of O₂, F₂ and Cl₂, each have a shift that is fitted to measured formation enthalpies.", "In our tests on fluorides of Cr and Co, the method favoured the metal's higher valence by about 0.2 eV per metal atom, which bears on the energy above the hull.", "A label such as F1 counts that element's sites, in the structure's order.", "Our list of phases has no other structure of this formula, so none was compared.", "In our tests on five chlorides and bromides, the gap in r²SCAN with a U was up to 1.5 eV too narrow. We have tested no fluoride, whose gap may be several eV too narrow.", "r²SCAN+U can choose the wrong magnetic order, or give one to a crystal that really has none."], "caution": "Some of these results are doubtful; see the notes after them.", "structure": {"cell": {"a": 5.193, "b": 9.758, "c": 6.492, "beta": 103.93}, "sites": [["Mn", "2a", 0, 0, 0], ["In", "2b", 0, 0.6518, 0.5], ["B", "2a", 0, 0.3004, 0], ["F", "4c", 0.1141, 0.214, 0.8731], ["F", "4c", 0.1992, 0.3829, 0.1244], ["F", "4c", 0.2428, 0.4958, 0.7261]], "relaxed_in": "r²SCAN+U (U = 1.7 eV on Mn)", "before_relaxation": {"source": "a calculated one from the Alexandria database", "space_group": "C2", "cell": {"a": 5.058, "b": 10.34, "c": 6.65, "beta": 102.5}, "sites": [["Mn", "2a", 0, 0, 0], ["In", "2b", 0, 0.6526, 0.5], ["B", "2a", 0, 0.2899, 0], ["F", "4c", 0.1151, 0.2081, 0.8701], ["F", "4c", 0.2079, 0.3686, 0.1173], ["F", "4c", 0.2381, 0.5025, 0.733]]}}, "values": {"formation_energy_eV_per_atom": -2.691, "energy_above_hull_meV_per_atom": 120, "band_gap_eV": 3.67, "gap_is_direct": false, "least_direct_gap_eV": 3.97, "density_g_per_cm3": 3.06, "volume_Å3_per_atom": 17.74, "magnetic_order": "ferromagnetic", "kind_of_order_is_decided_in_this_method": false, "net_moment_μB_per_formula_unit": 5.0, "dimensions_of_bonding": 3, "is_polar": true, "nearest_neighbours_Å": {"B–F": 1.4, "Mn–F": 1.95, "In–F": 2.27}, "neighbours": {"Mn": "6 F (2 at 1.95, 2 at 2.24 and 2 at 2.37 Å, the nearest two 178° apart)", "In": "2 F at 2.27 Å (96° apart) [2 more F at 3.41 Å]", "B": "4 F (2 at 1.40 and 2 at 1.41 Å)", "F1": "1 B at 1.41 Å and 1 Mn at 2.37 Å (B–F–Mn 99°)", "F2": "1 B at 1.40 Å and 1 Mn at 2.24 Å (B–F–Mn 125°)", "F3": "1 Mn at 1.95 Å and 1 In at 2.27 Å (Mn–F–In 137°)"}, "shortest_distances_of_other_pairs_Å": {"Mn–In": 3.93}, "lowest_mixture_of_other_formulas": [{"formula": "InBF4", "space_group": "Pnma", "share_of_atoms": 0.667, "formation_energy_eV_per_atom": -2.741, "structure_is_from": "the Materials Project"}, {"formula": "MnF2", "space_group": "P4_2/mnm", "share_of_atoms": 0.333, "formation_energy_eV_per_atom": -2.953, "structure_is_from": "the Materials Project"}], "energy_above_that_mixture_meV_per_atom": 120}, "notes_on_the_results": {"notes": ["Another state ties with parallel spins, which are shown by convention.", "The lowest orders that were compared lie within 1 meV per magnetic atom of each other, so in this method the crystal would order only below about 10 K, if at all, unless other pairs of spins couple more strongly.", "Through its 6 F, Mn shares an edge with 1 B, and corners with 2 B. Through its 4 F, B shares an edge with 1 Mn, and corners with 2 Mn. That count leaves out In.", "The formation energy is relative to Mn's fitted energy, tetragonal In, α-rhombohedral B and F₂'s fitted energy.", "The magnetic order is undecided, since the lowest states are too close to rank with confidence.", "The gap depends on the order: in r²SCAN+U and on the same k-points, another state, with opposed spins and no net moment, has a gap that is 0.08 eV wider.", "Occupations of the d shells' natural orbitals, out of 1 for each spin, with U = 1.7 eV on Mn: Mn, majority 1.00 × 4, 0.97 and minority 0.09, 0.04 × 2, 0.03, 0.01.", "The band gap is indirect, from a point near k = (0.33, 1, −0.33) to the zone-boundary point k = (0, 0, 0.5). Both edges of the gap belong to the majority spin. The least direct gap within one spin lies at the zone-boundary point k = (0.5, 0.5, −0.5). Here k is in the reciprocal axes of the conventional cell."]}, "run_times": {"relaxation_and_ground_state": ["The learned potential PET-OMat, first guess at the structure, which DFT may not use (9 atoms): 9 s on 4 vCPUs (AMD EPYC).", "r²SCAN+U single point, 8 runs (spin-polarised): from 14 s (9 atoms, 80 k-points, light settings) to 32 s (18 atoms, 40 k-points, light settings) on 4 vCPUs (AMD EPYC), summing to 2.6 min.", "r²SCAN+U single point, 5 runs (spin-polarised): from 9 s (18 atoms, 40 k-points, light settings) to 23 s (18 atoms, 147 k-points) on 16 vCPUs (AMD EPYC), summing to 75 s.", "r²SCAN+U relaxation, 2 runs (9 atoms, spin-polarised): 10 s (80 k-points, 2 steps) and 23 s (60 k-points, 13 steps) on 16 vCPUs (AMD EPYC).", "r²SCAN+U single point with band energies, 2 runs (9 atoms, 294 k-points, spin-polarised): 20 s (bands at 29 k-points) and 26 s (bands at 117 k-points) on 16 vCPUs (AMD EPYC).", "Together these used 52 vCPU-minutes."]}}